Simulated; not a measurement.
{"formula": "AgSnSbS4", "space_group": "Imma", "property": "Seebeck coefficient against doping and temperature", "of": {"carriers": "holes"}, "method": {"name": "Boltzmann equation at a constant relaxation time, on HSE06's bands with spin–orbit coupling, as our own script fitted them to its levels and r²SCAN's", "program": "The DFT code and BoltzTraP2 26.3.1", "known_error": "In our tests on five undoped semimetals at 300 K, it had the wrong sign in two, and missed the measured coefficients by 8 to 79 μV/K, while it gave another, Fe₂VAl, a false gap of about 1 eV. In later tests with the DFT code on ScAs and WSi₂, whose bands overlap by over 1 eV, it had the right signs, and missed their small coefficients by up to 7 μV/K. In our tests on 16 doped crystals with gaps under 1 eV in r²SCAN, it missed 66 measured coefficients by 20 μV/K in the median, and nine in ten by under 70."}, "notes": ["BoltzTraP2 interpolated the bands from 363 k-points that symmetry leaves distinct, and misses further points near the edges by about 1 meV.", "The undoped values hang on the gap, and the coefficient above all on the assumption that electrons and holes have the same relaxation time. At 300 K they hold only for a perfect crystal, since a real one's defects can outnumber so few carriers.", "Each mass is that of one parabolic band with as many holes and the same conductivity or Seebeck coefficient. Those are of the holes alone, and count the undoped crystal's own among them.", "The values without an axis are for grains of all orientations side by side.", "While one sign of carrier conducts, the coefficient depends on how the relaxation time changes with energy, and not on its length. The second set of values has scattering in proportion to the density of states, which in doped crystals missed measurements by more, nearly always falling short, and sometimes had the wrong sign.", "Doping only moves the Fermi level in the static crystal's bands, which is crude at 10²¹ per cm³. Phonon drag and polarons are left out, and whether the crystal can be so doped or so heated isn't calculated.", "The remaining notes are on the crystal's structure and ground state.", "r²SCAN puts Cu's and Ag's filled d levels too high, so such a compound's gap is typically 0.6 to 1.1 eV too narrow, and can close."], "caution": "Some of these results are doubtful; see the notes after them.", "values": {"net_doping_per_cm3": [1e+18, 1e+19, 1e+20, 1e+21], "seebeck_coefficient_microvolt_per_K": {"300 K": [646, 448, 254, 92], "600 K": [-89, 455, 335, 150], "900 K": [-150, -24, 338, 179]}, "seebeck_coefficient_with_scattering_by_density_of_states_microvolt_per_K": {"300 K": [586, 402, 209, 57], "600 K": [-379, -216, 274, 130], "900 K": [-241, -266, -51, 165]}, "seebeck_coefficient_by_axis_microvolt_per_K": {"a": {"300 K": [682, 486, 290, 124], "600 K": [-223, 428, 374, 181], "900 K": [-204, -109, 350, 206]}, "b": {"300 K": [674, 477, 278, 97], "600 K": [-122, 452, 344, 150], "900 K": [-155, -38, 337, 177]}, "c": {"300 K": [624, 427, 233, 76], "600 K": [56, 467, 315, 135], "900 K": [-92, 57, 334, 167]}}, "conductivity_over_relaxation_time_1e18_per_ohm_m_s": {"300 K": [0.021, 0.21, 2.1, 19], "600 K": [0.11, 0.21, 1.9, 18], "900 K": [0.88, 0.74, 1.9, 17]}, "conductivity_over_relaxation_time_by_axis_1e18_per_ohm_m_s": {"a": {"300 K": [0.0077, 0.077, 0.81, 10], "600 K": [0.093, 0.11, 1.0, 11], "900 K": [0.81, 0.63, 1.2, 12]}, "b": {"300 K": [0.017, 0.17, 1.8, 21], "600 K": [0.12, 0.21, 1.9, 19], "900 K": [0.97, 0.8, 1.9, 18]}, "c": {"300 K": [0.037, 0.36, 3.5, 26], "600 K": [0.12, 0.3, 2.8, 24], "900 K": [0.86, 0.79, 2.5, 22]}}, "undoped_seebeck_coefficient_microvolt_per_K": {"300 K": -422, "600 K": -217, "900 K": -160}, "undoped_seebeck_coefficient_with_scattering_by_density_of_states_microvolt_per_K": {"300 K": -708, "600 K": -355, "900 K": -238}, "undoped_seebeck_coefficient_by_axis_microvolt_per_K": {"a": {"300 K": -621, "600 K": -303, "900 K": -212}, "b": {"300 K": -508, "600 K": -237, "900 K": -164}, "c": {"300 K": -142, "600 K": -110, "900 K": -107}}, "undoped_conductivity_over_relaxation_time_1e18_per_ohm_m_s": {"300 K": 0.00079, "600 K": 0.13, "900 K": 0.91}, "undoped_conductivity_over_relaxation_time_by_axis_1e18_per_ohm_m_s": {"a": {"300 K": 0.0007, "600 K": 0.12, "900 K": 0.84}, "b": {"300 K": 0.00091, "600 K": 0.15, "900 K": 1.0}, "c": {"300 K": 0.00077, "600 K": 0.13, "900 K": 0.88}}, "undoped_carriers_of_each_sign_per_cm3": {"300 K": 7300000000000000.0, "600 K": 1.3e+18, "900 K": 9.4e+18}, "fermi_level_below_the_valence_band_top_eV": {"300 K": [-0.13, -0.07, -0.01, 0.1], "600 K": [-0.28, -0.2, -0.08, 0.08], "900 K": [-0.34, -0.31, -0.16, 0.05]}, "conductivity_mass_in_electron_masses": {"300 K": [1.4, 1.4, 1.4, 1.5], "600 K": [1.5, 1.5, 1.5, 1.6], "900 K": [1.6, 1.6, 1.6, 1.7]}, "seebeck_mass_in_electron_masses": {"300 K": [3.3, 3.3, 3.3, 3.3], "600 K": [3.2, 3.1, 3.1, 3.0], "900 K": [2.9, 2.9, 2.8, 2.7]}, "highest_power_factor_over_relaxation_time_1e10_W_per_m_K2_s": {"300 K": 18, "600 K": 40, "900 K": 55}, "doping_at_that_power_factor_per_cm3": {"300 K": 5e+20, "600 K": 9e+20, "900 K": 1e+21}, "seebeck_coefficient_at_that_power_factor_microvolt_per_K": {"300 K": 137, "600 K": 158, "900 K": 179}, "gap_of_these_bands_eV": 0.43}, "structure": {"cell": {"a": 7.741, "b": 7.839, "c": 11.047}, "sites": [["Ag", "4e", 0, 0.25, 0.6237], ["Sn", "4c", 0.25, 0.25, 0.25], ["Sb", "4a", 0, 0, 0], ["S", "8h", 0, 0.0237, 0.2504], ["S", "8i", 0.2458, 0.25, 0.0198]], "relaxed_in": "r²SCAN", "starting_structure": "a calculated one from the Alexandria database"}, "ground_state": {"method": "r²SCAN", "program": "dft", "energy_above_hull_meV_per_atom": 45, "magnetic_order": "none"}, "notes_on_the_results": {"notes": ["The bands are r²SCAN's, corrected by a fit to HSE06's own levels at 48 k-points. Near the edges the fit misses a point that is left out of it by about 7 meV, on average.", "The bands have a gap of 0.43 eV, against a gap of 0.05 eV in r²SCAN with spin–orbit coupling.", "Within 0.3 eV of their top, the valence bands have maxima at the zone-boundary point k = (0, 0, 1) (one valley) and at the zone-boundary point k = (0, 0, 1) (one valley, 0.11 eV lower). Here k is in the reciprocal axes of the conventional cell. Valleys with a barrier of under 15 meV between them count as one.", "The undoped crystal's own electrons and holes change the coefficient by 10 μV/K or more up to 10¹⁹ per cm³ at 600 K and up to 10²⁰ at 900 K, and the second set's often at heavier doping and lower temperature too. Those values, of which some even have their sign reversed, hang on the gap, and on giving electrons and holes the same relaxation time.", "The highest power factor is sought among the dopings of 10¹⁷ to 10²¹ per cm³ that give the coefficient the carriers' own sign, and leave the Fermi level within 0.5 eV of the gap. At 900 K it is still rising at one of those limits."]}, "run_times": {"this_property": ["r²SCAN+SOC single point with band energies, 8 runs (14 atoms, 180 k-points): from 19 s (bands at 3 k-points) to 74 s (bands at 81 k-points) on 16 vCPUs, summing to 5.5 min.", "Gaussian-process model of a hybrid's correction to the bands, 4 runs: 1 to 2 s each on 4 vCPUs (AMD EPYC), summing to 6 s.", "HSE06+SOC single point with band energies, 4 runs (14 atoms, 16 k-points, light settings): from 56 s (bands at 9 k-points) to 89 s (bands at 12 k-points) on 32 vCPUs (AMD EPYC), summing to 5.0 min.", "BoltzTraP2, band interpolation and Boltzmann transport (14 atoms, 4 bands, 363 irreducible k-points): 3 s on 4 vCPUs (AMD EPYC).", "BoltzTraP2, band interpolation and search for valleys (14 atoms, 4 bands, 363 irreducible k-points): 2 s on 4 vCPUs (AMD EPYC).", "Together these used 4.2 vCPU-hours."]}}